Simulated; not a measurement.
{"formula": "CoPTe", "space_group": "Pmn2_1", "property": "optical response and colour of a metal", "method": {"name": "r²SCAN", "program": "dft", "known_error": "In our tests on 21 metals, its reflectance near 633 nm missed the measured one by 4 percentage points in the median, but by 19 to 28 in copper, TiN and AuAl₂, and in an earlier test by 38 in VN."}, "notes": ["The spectrum is that of independent particles, without local fields or spin–orbit coupling. The free electrons' damping isn't calculated, but taken as 0.1 eV. The transitions between bands are smeared by 0.1 eV, and their lifetimes, which would smooth peaks and dips, are left out.", "A reflectance is a flat surface's at normal incidence, and the colour is that of its mirror reflection in daylight. They and ε are means over polarisations. The film is free-standing and has that mean ε, and the sunlight is AM1.5G. The sphere is far smaller than the wavelength, and a value for a range is a mean over photon energy."], "caution": "Some of these results are doubtful; see the notes after them.", "structure": {"cell": {"a": 3.65, "b": 4.8, "c": 5.838}, "sites": [["Co", "2a", 0, 0.2837, 0], ["P", "2a", 0, 0.4691, 0.3599], ["Te", "2a", 0, 0.0434, 0.6203]], "relaxed_in": "r²SCAN", "starting_structure": "a guess, made by putting other elements into a known structure and scaling its cell"}, "values": {"unscreened_plasma_energy_of_free_electrons_eV": null, "polarisation_of_plasmon_and_onset": "none, as they are those of the mean ε", "lowest_plasmon_eV": null, "interband_onset_eV": 0.91, "reflectance_percent": {"450 nm": 52, "550 nm": 52, "633 nm": 52, "650 nm": 52}, "permittivity_at_633_nm": {"ε1": 22, "ε2": 22}, "interband_ε2": {"0.5 eV": 0.29, "0.75 eV": 0.27, "1 eV": 2.3, "1.25 eV": 7.9, "1.5 eV": 18, "2 eV": 23, "3 eV": 23, "5 eV": 12}, "colour_CIELAB": {"L*": 77, "a*": 0, "b*": 0, "C*": 0}, "sunlight_absorbed_by_an_opaque_piece_percent": 50, "daylight_through_a_10_nm_film_percent": 17, "width_of_hyperbolic_range_eV": 0.0, "absorption_of_a_small_sphere_in_water_um2_per_um3": {"400 to 700 nm": 7.2, "700 to 1350 nm": 1.4}, "mean_interband_ε2_from_800_to_2500_nm": 5.7}, "ground_state": {"method": "r²SCAN", "program": "dft", "energy_above_hull_meV_per_atom": 103, "magnetic_order": "none"}, "notes_on_the_results": {"notes": ["In this method it is a semimetal, whose few free carriers depend on how the Fermi level is smeared. Their plasma energy comes out about 1.3 eV (1.5 along a, 1.2 along b and 1.1 along c), which is too rough to count as a value, and the plasmon gets none either.", "Up to 8 eV, the mean ε₂ of the transitions between bands has a local peak of 24 at 2.8 eV. It first reaches 1 at 0.91 eV.", "At 633 nm, depending on the polarisation, it reflects 53% along a, 50% along b and 52% along c, a contrast of 3 points.", "The absorption of a small sphere of it in water has no strong, clear peak between 0.5 and 5 eV, but rises to 47 μm² per μm³ by 5 eV. The sphere's plasmon needs ε₁ near −3.5 and a small ε₂.", "From 6.13 eV to 6.81 eV, ε₁ is negative for one polarisation and positive for another, and that is the widest of several such stretches. But to count as hyperbolic it has to be larger in size than ε₂ in both, and no such range is 0.05 eV wide. Within that stretch it comes nearest at 6.56 eV, where ε is 0.48 + 6.1i along a, −3.9 + 5.5i along b and −0.57 + 5.4i along c.", "The remaining notes are on the crystal's structure and ground state.", "Another structure of this formula, one built by analogy with a form of CoPSe, in space group Pbca, lies 48 meV per atom below the crystal."]}, "run_times": {"this_property": ["r²SCAN single point with independent-particle optics (6 atoms, 588 k-points, 41 empty bands): 31 min on 4 vCPUs (AMD EPYC)."]}}